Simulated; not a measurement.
{"step": "SiHCl3* → SiHCl2* + Cl*", "covered_by": "CH3*, 12 in the cell, or 8.8 a nm²", "face": "C54-TiSi₂(111)", "about": "Part of a network of reactions for the thermal atomic layer deposition of TiSi2 on itself. The slab was cut from the crystal at rev-vdW-DF2's lattice (a = 4.805, b = 8.267, c = 8.541 Å), and is 6.9 Å thick, with its lowest 42% of atoms held and Si outermost. In rev-vdW-DF2 it had the lowest surface energy of 26 endings of 9 low-index faces that aren't polar, each in its smallest cell, at chemical potentials midway between those of the film's equilibria with its two neighbouring solids. In rev-vdW-DF2's tests of this slab with Cl, CO and an adatom, a finer k-mesh than the energies' moved an energy of adsorption by up to 0.01 eV (1.1%), a wider cell (where the site was the same) by 0.006 eV (0.5%), and more held layers by 0.04 eV (3.5%), where the percentages are of those energies' mean size. The film is taken to be this form of the crystal, though it may grow in another, or be amorphous.", "method": "Plane-wave PAW DFT in our DFT code. rev-vdW-DF2 made the structures and vibrations, from starts that learned potentials proposed, and r²SCAN+rVV10, optB88-vdW and RPBE are single points on those structures. optB88-vdW is close kin to rev-vdW-DF2, so their agreement shows little. RPBE has no dispersion, so it binds large fragments too weakly, to the slab and to each other. A star marks what is adsorbed. Energies are electronic, with no zero-point energy unless they say so. PET-MAD ran with D3 dispersion. The slab is Ti24Si48, with its lowest 30 atoms held, in a cell of 1.36 nm² by 27.5 Å, with a dipole correction. Its k-mesh is 2×2 shifted for structures and 3×3 for energies, which are extrapolated from a Gaussian smearing of 0.2 eV. Each energy had a search for lower electronic states. rev-vdW-DF2's also tested for a magnet, and the other methods have spin only where it found one. In a bond or a structure the slab's atoms are marked (s) and the layer's (l), and z is from the slab's highest atom under the layer alone. Atoms count as bonded within 1.22 times the sum of their covalent radii plus 0.1 Å, and hollows of different stacking aren't told apart. Wavenumbers are with the slab held still, so by the reduced mass the stretch of a bond to one of its atoms is too low, by up to about half where that atom is much the lighter. The layer is held still too, so the stretch of a heavy atom's bond to one of its light atoms can be several times too low. The layer's copies are spectators, and whatever the equation names is added to them. Every structure has that same count, which stay whole on the slab but are arranged anew, and its energy is taken against the layer alone, as its own search arranged it, which needn't be the lowest way. What is added can squeeze the spectators into the rest of a small cell, which can cost more than on a wide face at this coverage. Only a metal atom that is added, bare or in a complex, may bond to spectators, and not if one of its ligands is their like. Any other bond to one counts as another species, and so as another step. Whether such a layer would form, or last at a process's temperature, isn't tested here. Each reactant and product is at its lowest found, in a cell of its own with the whole layer. But SiHCl3* was sought by landing the free molecule, so a lower form may lie behind a barrier. A path may pass through such a form, and the values still count from the given one.", "the_layer_alone_in_rev-vdW-DF2": {"copies_by_their_bonds": {"C to 1 Si": 8, "C to 1 Si and 1 Ti; H to 1 Ti": 4}, "it_rebuilds_the_face": "It moves atoms of the slab by up to about 1.4 Å."}, "search": "The learned potential PET-MAD began 18 scans and 40 guesses with the bonds half made, tried tops in 176 further arrangements of the spectators, and refined the lowest. DFT tried 1 of its lowest paths, and a lower one may exist. Moves between sites, of the spectators too, are taken to be faster than the step.", "known_errors": ["Against 15 barriers of small molecules on Ru, Rh, Ir and NiAl, derived from measurements (three are those of functionals that match molecular beams, one of them RPBE), the mean absolute error was 0.41 eV (46% of the mean size) in rev-vdW-DF2, 0.50 (55%) in r²SCAN+rVV10, 0.35 (39%) in optB88-vdW and 0.16 (18%) in RPBE. On average rev-vdW-DF2 put the 7 from the gas 0.56 eV (77%) too low, the 5 splittings on the surface 0.29 eV (31%) too low and the 3 recombinations 0.28 eV (22%) too high. In rev-vdW-DF2, 29 differences between them of over 0.2 eV (0.87 on average) were 58% off, and 86% had the right sign. So rev-vdW-DF2 missed our pass mark (0.2 eV and 25%, with differences under 50% off and 85% right in sign). RPBE met it. Trends between faces are barely tested. No measured case had a halogen, a precursor or a large ligand, or was on Mo or a silicide.", "That check is of clean faces. Among spectators only two values were checked, water's binding among O on Ru and CO's barrier to burning among O on Rh (with 0.44 of a layer, against the measured 0.5), and the mean absolute error was 0.18 eV (20% of the mean size) in rev-vdW-DF2, 0.33 (37%) in r²SCAN+rVV10, 0.18 (21%) in optB88-vdW and 0.27 (30%) in RPBE. These are too few for a pass.", "A lower arrangement may exist. A fragment that is no step's reactant has seldom had such a start.", "Of 161 random states and tops on covered faces, a search twice as long from another seed found one lower by over 0.1 eV for 29 (18%), by 1.12 eV at most, and only a higher one for 25. It found one for 1 of the 2 that had none.", "In 14 random cases with no spin in the narrower cells, VASP's r²SCAN+rVV10 gave the saddles' heights over their two ends within 0.008 eV of this program's on average (1.0% of their mean size), and 0.04 eV at worst."], "outcome": "The top is a saddle that was converged on DFT's forces, with a negative curvature along its mode. DFT relaxations from its two sides gave the structures before and after it. Those could stop at 0.05 eV/Å, so either may be a shelf and no true minimum.", "top_above_the_reactants_eV": {"covered": {"rev-vdW-DF2": 2.15, "r²SCAN+rVV10": 2.36, "optB88-vdW": 2.25, "RPBE": 3.04, "range": "0.89 eV, 36% of their mean size (0.21 eV without RPBE)"}, "clean": {"r²SCAN+rVV10": 0.72, "optB88-vdW": 0.71, "RPBE": 0.99}}, "top_above_the_free_molecule_eV": {"covered": {"rev-vdW-DF2": 1.78, "r²SCAN+rVV10": 1.96, "optB88-vdW": 1.75, "RPBE": 3.31, "range": "1.56 eV, 71% of their mean size (0.21 eV without RPBE)", "signs": "agree"}, "clean": {"r²SCAN+rVV10": 0.35, "RPBE": 1.21}}, "rates": {"about": "By transition-state theory, at kT/h over the highest in free energy of the top and the two sides, with no tunnelling, diffusion or count of equivalent paths. Where two fragments meet, a constant is per site, and is to be multiplied by both coverages. The adsorbate's atoms vibrate harmonically on a rigid slab, with imaginary modes and those under 50 cm⁻¹ raised to that, which understates the entropy of what is loosely bound. They leave out the layer's own vibrations and the entropy of its arrangements. The products apart have no energy here, so no rise to them is counted.", "°C": [200, 300, 400], "forward": {"rev-vdW-DF2_zero_point_change_to_the_top_eV": -0.05, "rev-vdW-DF2_prefactor_over_the_top_at_300_°C_per_s": "1.0e+12", "log10_rate_constant_per_s": {"rev-vdW-DF2": [-10.4, -6.5, -3.7], "r²SCAN+rVV10": [-12.7, -8.4, -5.3], "optB88-vdW": [-11.6, -7.4, -4.5], "RPBE": [-19.9, -14.3, -10.4], "range": [9.5, 7.8, 6.7], "range_without_RPBE": [2.3, 1.9, 1.6]}}, "from_the_gas": {"about": "Of an ideal gas that is trapped at every collision, and then either leaves or takes this step, on 15 sites a nm². It assumes a free way to where the path begins, which may be a ready hole in the layer, so the real chance may be orders of magnitude lower.", "collisions_per_site_and_s_at_10_Pa": [6900.0, 6300.0, 5800.0], "log10_chance_per_collision_if_the_way_in_is_free": {"rev-vdW-DF2": [-23.1, -19.6, -17.2], "r²SCAN+rVV10": [-25.1, -21.3, -18.6], "optB88-vdW": [-22.8, -19.4, -17.0], "RPBE": [-39.4, -33.1, -28.7], "range": [16.6, 13.7, 11.7], "range_without_RPBE": [2.3, 1.9, 1.6]}}}, "in_rev-vdW-DF2": {"apart": {"SiHCl3*": "it lies clear of the slab"}, "along_the_path": {"before": {"eV_against_the_top_on_the_structures_mesh": -1.29, "parting_Si2–Cl4_Å": 2.05, "bonded": "no bond to the slab"}, "top": {"eV_against_the_top_on_the_structures_mesh": 0.0, "parting_Si2–Cl4_Å": 2.47, "bonded": "Cl to 1 Ti"}, "after": {"eV_against_the_top_on_the_structures_mesh": -0.79, "parting_Si2–Cl4_Å": 4.01, "bonded": "H to 1 Si; Cl to 2 Ti"}}, "at_the_top": {"bonds_to_the_slab_Å": {"Cl4–Ti(s)": [2.49]}, "own_bonds_Å": {"Cl1–Si2": 2.08, "Si2–H3": 1.5, "Si2–Cl4": 2.47, "Si2–Cl5": 2.1}, "bader_charge_e": -0.52, "bader_charges_e": {"Cl1": -0.73, "Si2": 2.17, "H3": -0.6, "Cl4": -0.64, "Cl5": -0.72}, "work_function_eV": {"the_layer_alone": 3.79, "with_it": 4.26}, "wavenumbers_cm-1": "61i 29 45 54 82 100 168 178 200 248 449 499 661 750 2029", "to_the_nearest_spectators_Å": ["Si2–H(l) 2.28", "Cl4–H(l) 2.40", "Cl4–H(l) 2.60"], "structure_Å": "Cl1 0.00 0.00 3.59; Si2 1.60 -0.81 2.52; H3 2.40 0.34 1.95; Cl4 0.45 -1.34 0.40; Cl5 2.79 -1.75 3.96; Ti(s) 1.81 -1.36 -1.68; H(l) 2.76 -1.77 0.81; H(l) -1.85 -1.90 0.81; H(l) -1.61 0.01 1.23"}}, "notes": ["In RPBE the reactant lies above the free molecule at this structure, so barriers and rates from that state mean little there."], "doubts": ["Some of these results are doubtful; see the notes after them."], "notes_on_the_results": {"doubts": ["SiHCl3*, with the layer, moves an atom of the slab by about 1.44 Å, so it doesn't simply lie on the face as that was cut.", "SiHCl3* on the clean face has a pose 0.34 eV lower in rev-vdW-DF2 that counts as broken, though its Si–H distance is only 2.05 Å, so its energy depends on where a bond is taken to end.", "In rev-vdW-DF2 3 of 5 starts of SiHCl3* on the clean face didn't stay as they were. The lowest of those became SiCl3* + H*, 0.34 eV below the given state, which may be short-lived.", "The top, with the layer, moves an atom of the slab by about 1.94 Å, so it doesn't simply lie on the face as that was cut."]}, "run_times": ["a search for a fragment's layers with the learned potential PET-MAD (168 atoms): 6,295 s on 16 vCPUs (AMD EPYC).", "anneals by molecular dynamics, and relaxations with a learned potential, and not DFT (120 atoms): 109 s on one shared H100.", "relaxations with a learned potential, and not DFT (120 atoms): 1 s on one shared H100.", "rev-vdW-DF2 relaxation of a slab in our DFT code, 5 runs (120 atoms): 94 to 316 s each on 16 vCPUs (AMD EPYC, Intel Xeon).", "rev-vdW-DF2 single point on a slab in our DFT code, with a search for lower electronic states, 4 runs (120 to 125 atoms): 34 to 384 s each on 16 vCPUs (AMD EPYC, Intel Xeon).", "a search for a fragment's poses with the learned potential PET-MAD (77 atoms): 491 s on 16 vCPUs (AMD EPYC).", "a search for a step's saddles with the learned potential PET-MAD, 2 runs (77 to 125 atoms): 993 to 4,531 s each on 16 vCPUs (AMD EPYC, Intel Xeon).", "a search for a fragment's poses among spectators with the learned potential PET-MAD (125 atoms): 2,322 s on 16 vCPUs (Intel Xeon).", "rev-vdW-DF2 search for a saddle and its ends in our DFT code, with the learned potential PET-MAD choosing the steps (125 atoms): 2,142 s on 16 vCPUs (Intel Xeon).", "r²SCAN+rVV10 single point on a slab in our DFT code, with a search for lower electronic states, 2 runs (120 to 125 atoms): 161 to 463 s each on 16 vCPUs (AMD EPYC, Intel Xeon).", "optB88-vdW single point on a slab in our DFT code, with a search for lower electronic states, 2 runs (120 to 125 atoms): 55 to 87 s each on 16 vCPUs (AMD EPYC, Intel Xeon).", "RPBE single point on a slab in our DFT code, with a search for lower electronic states, 2 runs (120 to 125 atoms): 47 to 51 s each on 16 vCPUs (AMD EPYC).", "rev-vdW-DF2 force constants of an adsorbate by finite differences in our DFT code (125 atoms): 461 s on 16 vCPUs (AMD EPYC)."]}